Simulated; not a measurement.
{"formula": "BaZnSn4", "space_group": "Cmcm", "property": "optical response and colour of a metal", "method": {"name": "r²SCAN", "program": "dft", "known_error": "In our tests on 21 metals, its reflectance near 633 nm missed the measured one by 4 percentage points in the median, but by 19 to 28 in copper, TiN and AuAl₂, and in an earlier test by 38 in VN."}, "notes": ["The spectrum is that of independent particles, without local fields or spin–orbit coupling. The free electrons' damping isn't calculated, but taken as 0.1 eV. The transitions between bands are smeared by 0.1 eV, and their lifetimes, which would smooth peaks and dips, are left out.", "A reflectance is a flat surface's at normal incidence, and the colour is that of its mirror reflection in daylight. They and ε are means over polarisations. The film is free-standing and has that mean ε, and the sunlight is AM1.5G. The sphere is far smaller than the wavelength, and a value for a range is a mean over photon energy. The dip is the lowest clear local minimum from 390 to 750 nm, and its place is only rough.", "The lowest plasmon is taken as the first energy at which ε₁ rises through zero with an ε₂ under 2, or under 5 if that zero is sharp. The strongest peak of energy loss can lie far higher. Over 8 eV ε₁ often grazes zero, so the plasmon can be many eV wide, and another zero could have counted. Its energy hasn't been tested against measurement.", "The remaining notes are on the crystal's structure and ground state.", "r²SCAN puts grey tin, the reference for Sn, about 0.1 eV per atom too far below white tin, the metal (against the real difference in Mehl et al., arXiv:2010.07168). So a metal's formation energy can be about 0.1 eV too high for each Sn atom, as our fit to measured intermetallics also finds, with a wide scatter. That changes its energy above the hull only where elemental Sn is a competing phase."], "values": {"unscreened_plasma_energy_of_free_electrons_eV": 3.58, "least_unscreened_plasma_energy_over_polarisations_eV": 2.04, "polarisation_of_plasmon_and_onset": "along a", "lowest_plasmon_eV": 11.83, "interband_onset_eV": null, "reflectance_percent": {"450 nm": 57, "550 nm": 60, "633 nm": 63, "650 nm": 63}, "permittivity_at_633_nm": {"ε1": -2.7, "ε2": 22}, "dip_in_reflectance": {"wavelength_nm": 450, "reflectance_percent": 57}, "interband_ε2": {"0.5 eV": 56, "0.75 eV": 40, "1 eV": 45, "1.25 eV": 38, "1.5 eV": 32, "2 eV": 22, "3 eV": 17, "5 eV": 4.6}, "plasmonic_quality_−ε1/ε2_at_633_nm": 0.12, "colour_CIELAB": {"L*": 82, "a*": 1, "b*": 3, "C*": 3}, "sunlight_absorbed_by_an_opaque_piece_percent": 38, "daylight_through_a_10_nm_film_percent": 21, "width_of_hyperbolic_range_eV": 0.0, "absorption_of_a_small_sphere_in_water_um2_per_um3": {"400 to 700 nm": 13, "700 to 1350 nm": 3.7}, "mean_interband_ε2_from_800_to_2500_nm": 41}, "structure": {"cell": {"a": 4.452, "b": 23.479, "c": 6.835}, "sites": [["Ba", "4c", 0, 0.3921, 0.25], ["Zn", "4c", 0, 0.1324, 0.25], ["Sn", "4a", 0, 0, 0], ["Sn", "4c", 0, 0.5624, 0.25], ["Sn", "8f", 0, 0.2137, 0.5307]], "relaxed_in": "r²SCAN", "starting_structure": "a calculated one from the Alexandria database"}, "ground_state": {"method": "r²SCAN", "program": "dft", "energy_above_hull_meV_per_atom": 108, "magnetic_order": "none"}, "notes_on_the_results": {"notes": ["The free electrons' plasma energy is 3.58 eV (4.4 along a, 2.0 along b and 3.8 along c). The plasmon is given for light polarised along a, where the crystal conducts best. That polarisation's ε₁ first rises through zero at 2.63 eV, but with an ε₂ of 15 that is too damped to count as a plasmon. The lowest zero that is sharp, or has little loss, is the plasmon at 11.83 eV.", "For light polarised along a, the ε₂ of the transitions between bands is already over 1 at 0.3 eV, the lowest energy that is looked at, so no onset is given. A clear window, in which it stays under 1 just above the plasmon, is looked for only where the plasmon lies under 5 eV.", "At 633 nm, by axis, ε is −6.3 + 21i along a, 14 + 28i along b and −16 + 18i along c. Depending on the polarisation, it reflects 61% along a, 54% along b and 72% along c, a contrast of 18 points.", "The absorption of a small sphere of it in water has no strong, clear peak between 0.5 and 5 eV, but rises to 100 μm² per μm³ by 5 eV. The sphere's plasmon needs ε₁ near −3.5 and a small ε₂.", "From 0.37 eV to 2.44 eV, ε₁ is negative for one polarisation and positive for another, and that is the widest of several such stretches. But to count as hyperbolic it has to be larger in size than ε₂ in both, and no such range is 0.05 eV wide. Within that stretch it comes nearest at 1.57 eV, where ε is −7.6 + 31i along a, 17 + 22i along b and −29 + 38i along c."]}, "run_times": {"this_property": ["r²SCAN single point with independent-particle optics (12 atoms, 160 k-points, 80-point k-mesh for the optics, 187 bands, k·p interpolation between the k-points): 1.9 min on 4 vCPUs (AMD EPYC)."]}}